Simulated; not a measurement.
{"material": "ZrO2 with La on 6.25% of the cation sites and compensating vacancies on 1.56% of the O sites, as a (111) film at +1% biaxial strain", "series": ["Fluorite oxides with 2 La on cation sites and 1 anion vacancy, in a cell of 32 formula units, as a (111) film at +1% strain: the host changes", "ZrO2 with 2 X on cation sites and 1 anion vacancy, in a cell of 32 formula units, as a (111) film at +1% strain: the element X changes", "ZrO2 with 2 La on cation sites and 1 anion vacancy, in a cell of 32 formula units, as a (111) film: the strain changes"], "method": "Plane-wave PAW DFT in our DFT code, with static nuclei, in a neutral periodic cell of 32 formula units, Zr30La2O63. Structures were searched with the learned potential PET-MAD, which also proposed the steps, and relaxed on r²SCAN+rVV10's forces at the k-point (¼, ¼, ¼). Values in r²SCAN, PBEsol and LDA are each relaxed again in that functional, on its own lattice, and HSE06's are single points on the r²SCAN+rVV10 structures. Energies, gaps and charges are taken on four k-points that include Γ, after a search for lower electronic states, which also tries spin in the main method, and in the others if the gap is narrow. A gap is between the last filled and the first empty level there, a defect's included. The smooth cutoff is centred at 570 eV, or 510 eV in HSE06. The film is a bulk cell with no surfaces, whose plane is held at this strain from the same composition's stress-free polar phase (positive is tensile). It can stretch and shear out of that plane. The polar phase's long axis is a, its polar and spacer layers alternate along b, and its polar axis is c. Space groups are those of the pure oxides. The starting state was tested for a plateau by relaxing its atoms further, towards 0.001 eV/Å, and then its cell if they moved, and any fall of over 0.5 meV per formula unit was kept. The reversed states and any minimum on a route weren't tested so. The cations are in one fixed quasi-random arrangement. Coordinations are Hoppe's effective ones, with their weighted bond lengths. The dopants' and vacancies' sites aren't searched again in the reversed state, so it can differ in energy. Uniform reversal is a climbing elastic band on which the rows of anions along c are held in step, as is the ions' net shift along a and b. The atoms are otherwise free. A barrier is its top over the starting state. That top wasn't tested for a second unstable direction, so a lower way may lie beside it. The polarisation is half the charge that a reversal moves along c, by Berry phases. Those phases, and the images' and the reversed state's energies, are at (¼, ¼, ¼). The steepest slope is the field along c at which the band's own path would run downhill throughout. Nothing is relaxed in a field, so it only estimates the intrinsic coercive field. Real films switch by nuclei and moving walls, at lower fields. The free path holds no atoms, and its barrier depends on the cell's size. It was searched with PET-MAD, on which its way between the saddles rests. The other methods have only the saddle that is highest in the main one.", "known_errors": ["The checks against measurements give mean differences, for r²SCAN+rVV10 unless another method is named. Our marks were set beforehand. A value's is in brackets, and changes between compositions or stresses have to be within 50% of their size, with 80% going the right way.", "The polarisation by the tetragonal route, against spontaneous ones inferred from Y-doped HfO2 films: 12% off on 3 values (mark 20%). This met our marks.", "That polarisation, against √3 times the remanent one of (111) HfO2 films with Ce, Y or Zr: 2.1 times as large on 5 values (mark 20%); the changes are 46% off; 2 of 2 go the right way. This missed our marks. A remanent value counts only the part of a film that is polar and switches.", "The steepest slope of a uniform reversal's energy against its polarisation, on the route where it's least, against the coercive fields along c of (111) HfO2 films with Ce, Y or Zr: 7.7 times as large on 5 values (mark 50%). This missed our marks. Films switch by nuclei and moving walls.", "Barriers have no measured values. Other dopants weren't checked, nor the effects of vacancies or strain.", "VASP's r²SCAN+rVV10 differs by 4% on 22 barriers (of 74 meV per formula unit on average).", "In undoped crystals, on 24 barriers (of 106 meV per formula unit on average), the differences from the RPA are 5% for r²SCAN+rVV10, 7% for r²SCAN, 5% for PBEsol, 9% for LDA and 12% for HSE06.", "The free path is searched twice, the second time harder, and the lower sound one is kept. ", "Our DFT code warns that the Berry phases' mesh is coarse, but 2×2×4 k-points changed 15 polarisations by 0.3% at most.", "Another quasi-random arrangement of the dopants changed 48 uniform barriers by 11% on average, and 37 meV per formula unit at most."], "starting_state": {"r²SCAN+rVV10": {"a_b_c_A": [5.32, 5.107, 5.147], "angles_deg": [90.7, 90.7, 90.7], "volume_per_cation_site_A3": 34.95, "by_element": {"La": {"coordination": 6.6, "bond_A": 2.404, "bader_charge_e": 2.14}, "Zr": {"coordination": 6.5, "bond_A": 2.149, "bader_charge_e": 2.69}, "O": {"coordination": 3.3, "bond_A": 2.154, "bader_charge_e": -1.35}}, "mean_anion_shifts_from_fluorite_A": {"tetragonal_along_a": 0.356, "polar_along_c": 0.264, "antipolar_along_c": 0.262}, "mean_stress_in_the_plane_GPa": 3.2}, "gap_eV": {"r²SCAN+rVV10": 3.85, "HSE06": 4.92}}, "uniform_reversal": {"by the tetragonal structure": {"motion": "The threefold oxygens go back through their fluorite sites, and the same layers end polar.", "barrier_meV_per_formula_unit": {"r²SCAN+rVV10": 43.1, "r²SCAN": 43.0, "PBEsol": 39.6, "LDA": 37.0, "HSE06": 39.8}, "polarisation_uC_per_cm2": {"r²SCAN+rVV10": 43.7, "r²SCAN": 41.6, "PBEsol": 44.6, "LDA": 45.2}, "steepest_slope_as_a_field_there_and_back_MV_per_cm": {"r²SCAN+rVV10": [8.5, 3.7], "r²SCAN": [9.1, 3.5], "PBEsol": [9.5, 4.2], "LDA": [7.9, 5.5]}, "reversed_state's_energy_meV_per_formula_unit": {"r²SCAN+rVV10": 37.0, "r²SCAN": 35.2, "PBEsol": 32.5, "LDA": 33.2}, "r²SCAN+rVV10": {"tetragonal_minimum": "a distorted one, in which only 65% of the Hf and Zr that could have eight bonds keep them", "polarisation_normal_to_the_film_uC_per_cm2": 25.1, "anions'_mean_travel_against_the_cations_A": 0.494, "effective_charge_of_an_anion_over_that_travel_e": -1.96, "images": {"charge_switched_uC_per_cm2": [0.0, 6.5, 13.3, 20.1, 25.7, 38.2, 48.6, 52.4, 58.7, 65.3, 71.3, 80.0, 87.4], "energy_meV_per_formula_unit": [0.0, 5.3, 16.0, 24.1, 26.5, 20.0, 14.7, 19.9, 31.2, 40.3, 43.0, 39.9, 37.0], "largest_force_left_eV_per_A": 0.05}}, "top": {"r²SCAN+rVV10": {"a_b_c_A": [5.311, 5.127, 5.128], "angles_deg": [90.7, 91.0, 90.6], "volume_per_cation_site_A3": 34.9, "by_element": {"La": {"coordination": 6.8, "bond_A": 2.381, "bader_charge_e": 2.14}, "Zr": {"coordination": 6.3, "bond_A": 2.14, "bader_charge_e": 2.69}, "O": {"coordination": 3.2, "bond_A": 2.149, "bader_charge_e": -1.35}}, "mean_anion_shifts_from_fluorite_A": {"tetragonal_along_a": 0.314, "polar_along_c": -0.134, "antipolar_along_c": -0.114}, "mean_stress_in_the_plane_GPa": 1.6}, "gap_eV": {"r²SCAN+rVV10": 3.83, "HSE06": 4.9}}}, "with the layers changing roles": {"motion": "The spacer layers turn polar as the polar ones turn into spacers. Halfway is the Pbcn structure, or the tetragonal one where the antipolar shift vanishes.", "no_band_to_a_reversed_state": "In r²SCAN+rVV10 the reversed state distorted past our own limits for counting it as that phase, or changed its variant. It ended 0.31 Å rms from the pure polar phase, with 2 atoms over 0.7 Å from its sites, and 46% of the way to the tetragonal phase."}, "across the cation planes": {"motion": "The threefold oxygens go on through a plane of cations, by the Pbcm structure. That moves charge the opposite way to the other two routes.", "barrier_meV_per_formula_unit": {"r²SCAN+rVV10": 129.4, "r²SCAN": 139.6, "PBEsol": 130.9, "LDA": 131.1, "HSE06": 156.6}, "polarisation_uC_per_cm2": {"r²SCAN+rVV10": 67.0, "r²SCAN": 68.6, "PBEsol": 67.3, "LDA": 67.3}, "steepest_slope_as_a_field_there_and_back_MV_per_cm": {"r²SCAN+rVV10": [15.5, 14.1], "r²SCAN": [15.8, 14.8], "PBEsol": [15.8, 14.8], "LDA": [16.7, 15.4]}, "reversed_state's_energy_meV_per_formula_unit": {"r²SCAN+rVV10": 2.7, "r²SCAN": 2.7, "PBEsol": 1.7, "LDA": 1.5}, "r²SCAN+rVV10": {"polarisation_normal_to_the_film_uC_per_cm2": 38.5, "anions'_mean_travel_against_the_cations_A": 0.734, "effective_charge_of_an_anion_over_that_travel_e": -2.02, "images": {"charge_switched_uC_per_cm2": [0.0, 8.2, 18.5, 31.2, 47.1, 65.1, 84.1, 100.7, 114.8, 125.8, 134.0], "energy_meV_per_formula_unit": [0.0, 7.6, 36.8, 77.8, 114.0, 129.2, 115.3, 80.5, 38.1, 10.5, 2.7], "largest_force_left_eV_per_A": 0.04}}, "top": {"r²SCAN+rVV10": {"a_b_c_A": [5.355, 5.05, 5.093], "angles_deg": [92.0, 90.9, 90.9], "volume_per_cation_site_A3": 34.4, "by_element": {"La": {"coordination": 6.6, "bond_A": 2.426, "bader_charge_e": 2.14}, "Zr": {"coordination": 6.1, "bond_A": 2.135, "bader_charge_e": 2.67}, "O": {"coordination": 3.0, "bond_A": 2.13, "bader_charge_e": -1.34}}, "mean_anion_shifts_from_fluorite_A": {"tetragonal_along_a": 0.351, "polar_along_c": 0.615, "antipolar_along_c": 0.612}, "mean_stress_in_the_plane_GPa": 4.2}, "gap_eV": {"r²SCAN+rVV10": 3.86, "HSE06": 4.9}}}}, "easiest_uniform_route": {"r²SCAN+rVV10": "by the tetragonal structure", "r²SCAN": "by the tetragonal structure", "PBEsol": "by the tetragonal structure", "LDA": "by the tetragonal structure", "HSE06": "by the tetragonal structure"}, "lowest_free_path_found": {"search": "PET-MAD relaxed 8 paths, towards 2 reversed states. The one that was kept, by its r²SCAN+rVV10 top, began as the route by the tetragonal structure, taken as a moving front. It has 2 high summits in PET-MAD, of which r²SCAN+rVV10 refined 1.", "barrier_meV_per_formula_unit": {"r²SCAN+rVV10": 38.7, "r²SCAN": 36.9, "PBEsol": 35.1, "LDA": 33.9, "HSE06": 35.4}, "r²SCAN+rVV10": {"barrier_eV_per_cell": 1.24, "barrier_over_the_lowest_uniform_one": 0.9, "rows_of_oxygen_at_the_top": {"under a fifth of the way": 0, "on their way": 2, "over four fifths of the way": 6}}, "top": {"r²SCAN+rVV10": {"a_b_c_A": [5.321, 5.12, 5.13], "angles_deg": [90.8, 90.9, 90.6], "volume_per_cation_site_A3": 34.93, "by_element": {"La": {"coordination": 6.9, "bond_A": 2.387, "bader_charge_e": 2.14}, "Zr": {"coordination": 6.3, "bond_A": 2.142, "bader_charge_e": 2.69}, "O": {"coordination": 3.2, "bond_A": 2.151, "bader_charge_e": -1.35}}, "mean_anion_shifts_from_fluorite_A": {"tetragonal_along_a": 0.322, "polar_along_c": -0.158, "antipolar_along_c": -0.139}, "mean_stress_in_the_plane_GPa": 1.8}, "gap_eV": {"r²SCAN+rVV10": 3.86, "HSE06": 4.94}}}, "changes": {"from": "ZrO2 with La on 6.25% of the cation sites and compensating vacancies on 1.56% of the O sites, as a (111) film at 0% biaxial strain", "the barrier to uniform reversal by the tetragonal structure, in meV per formula unit": {"r²SCAN+rVV10": -5.8, "r²SCAN": -7.2, "PBEsol": -5.3, "LDA": -5.4, "HSE06": -5.5, "methods_agree_on_the_sign": "yes"}, "the barrier to uniform reversal across the cation planes, in meV per formula unit": {"r²SCAN+rVV10": 4.9, "r²SCAN": 4.6, "PBEsol": 4.1, "LDA": 5.2, "HSE06": 4.1, "methods_agree_on_the_sign": "yes"}, "the barrier on the lowest free path found, in meV per formula unit": {"r²SCAN+rVV10": 9.2, "r²SCAN": 9.0, "PBEsol": 8.6, "LDA": 10.2, "HSE06": 9.7, "methods_agree_on_the_sign": "yes", "note": "The two paths lead to different reversed states, by different routes, which the methods can rank differently."}, "the polarisation that reverses by the tetragonal structure, in μC/cm²": {"r²SCAN+rVV10": -2.1, "r²SCAN": -2.4, "PBEsol": -2.0, "LDA": -1.2, "methods_agree_on_the_sign": "yes"}, "the polarisation that reverses across the cation planes, in μC/cm²": {"r²SCAN+rVV10": 1.7, "r²SCAN": 1.8, "PBEsol": 1.6, "LDA": 1.6, "methods_agree_on_the_sign": "yes"}}, "r²SCAN+rVV10_structure_at_the_top_by_the_tetragonal_structure": {"cell_A": [[10.622, -0.022, -0.105], [-0.084, 10.253, -0.105], [-0.084, -0.022, 10.255]], "fractional_positions": {"La": "0.9915 0.0035 0.0229; 0.2568 0.4982 0.2736", "Zr": "0.9915 0.0045 0.5285; 0.0156 0.2419 0.2799; 0.0026 0.2584 0.7715; 0.9894 0.5108 0.0273; 0.9898 0.5034 0.5240; 0.0133 0.7474 0.2779; 0.0069 0.7442 0.7729; 0.2544 0.9989 0.2763; 0.2576 0.0001 0.7713; 0.2339 0.2400 0.0088; 0.2434 0.2404 0.5326; 0.2561 0.5084 0.7802; 0.2402 0.7507 0.0256; 0.2414 0.7393 0.5292; 0.4877 0.0115 0.0287; 0.4885 0.0061 0.5264; 0.5159 0.2414 0.2853; 0.4997 0.2560 0.7805; 0.5105 0.5149 0.0172; 0.4954 0.5092 0.5311; 0.5146 0.7456 0.2767; 0.5064 0.7571 0.7726; 0.7612 0.0074 0.2803; 0.7548 0.0026 0.7680; 0.7357 0.2447 0.0283; 0.7427 0.2407 0.5311; 0.7593 0.5013 0.2742; 0.7560 0.5038 0.7747; 0.7387 0.7517 0.0236; 0.7424 0.7420 0.5217", "O": "0.1501 0.1301 0.1558; 0.1055 0.1027 0.3972; 0.1442 0.1118 0.6466; 0.1118 0.1348 0.8898; 0.0951 0.3664 0.1256; 0.1609 0.3414 0.3884; 0.0833 0.3580 0.6236; 0.1571 0.3707 0.8761; 0.1376 0.6246 0.1368; 0.1040 0.6177 0.4040; 0.1441 0.6111 0.6499; 0.1030 0.6210 0.8960; 0.1036 0.8613 0.1465; 0.1774 0.8525 0.3806; 0.0829 0.8553 0.6242; 0.1597 0.8645 0.8781; 0.3916 0.1633 0.1455; 0.3560 0.1307 0.4053; 0.3946 0.1305 0.6557; 0.3500 0.1268 0.8991; 0.4244 0.3824 0.3870; 0.3402 0.3820 0.6446; 0.3975 0.3793 0.9135; 0.4014 0.6284 0.1434; 0.3706 0.6466 0.4109; 0.3941 0.6288 0.6566; 0.3558 0.6351 0.9008; 0.3322 0.9083 0.1132; 0.4256 0.9019 0.3597; 0.3368 0.8885 0.6223; 0.4127 0.8945 0.8703; 0.6379 0.1147 0.1508; 0.6117 0.1084 0.4025; 0.6391 0.1192 0.6499; 0.5939 0.1314 0.9024; 0.5710 0.3698 0.1401; 0.6768 0.3506 0.3770; 0.5886 0.3647 0.6373; 0.6512 0.3792 0.8904; 0.6506 0.6207 0.1465; 0.6091 0.6072 0.3967; 0.6453 0.6183 0.6469; 0.6056 0.6284 0.8930; 0.5734 0.8549 0.1166; 0.6723 0.8503 0.3668; 0.5832 0.8591 0.6205; 0.6589 0.8705 0.8758; 0.8791 0.1540 0.1551; 0.8603 0.1374 0.4031; 0.8941 0.1358 0.6476; 0.8402 0.1448 0.8894; 0.8268 0.4042 0.1127; 0.9223 0.3985 0.3639; 0.8370 0.3909 0.6256; 0.9112 0.3978 0.8710; 0.8968 0.6418 0.1466; 0.8556 0.6346 0.3966; 0.8929 0.6358 0.6438; 0.8512 0.6352 0.8971; 0.8230 0.8920 0.1303; 0.9230 0.8969 0.3683; 0.8267 0.9005 0.6076; 0.9008 0.8841 0.8519"}}, "run_times": ["tighter r²SCAN+rVV10 relaxations of the phases in our DFT code, 6 runs (95 atoms): 64 to 85 s each on 8 vCPUs (AMD EPYC, AMD EPYC 9755).", "one route's r²SCAN+rVV10 relaxations and elastic bands in our DFT code, with starts and steps from PET-MAD, 4 runs (95 atoms): 321 to 1,032 s each on 8 vCPUs (AMD EPYC 9755, Intel Xeon 6975P-C).", "a search for paths with PET-MAD, and its r²SCAN+rVV10 saddles in our DFT code, 2 runs (95 atoms): 895 to 1,276 s each on 16 vCPUs (AMD EPYC 9755, Intel Xeon 6975P-C).", "r²SCAN+rVV10 single points in our DFT code, with a search for lower electronic states and Bader charges (95 atoms): 1,602 s on 8 vCPUs (AMD EPYC 9755).", "the phases, bands and saddle relaxed again in r²SCAN, in our DFT code, with steps from PET-MAD (95 atoms): 1,190 s on 8 vCPUs (AMD EPYC 9755).", "tighter r²SCAN relaxations of the phases in our DFT code (95 atoms): 302 s on 8 vCPUs (AMD EPYC 9755).", "r²SCAN single points in our DFT code, with a search for lower electronic states (95 atoms): 833 s on 8 vCPUs (Intel Xeon 6975P-C).", "the phases, bands and saddle relaxed again in PBEsol, in our DFT code, with steps from PET-MAD (95 atoms): 1,183 s on 8 vCPUs (AMD EPYC 9755).", "tighter PBEsol relaxations of the phases in our DFT code (95 atoms): 180 s on 8 vCPUs (AMD EPYC 9755).", "PBEsol single points in our DFT code, with a search for lower electronic states (95 atoms): 158 s on 8 vCPUs (AMD EPYC 9755).", "the phases, bands and saddle relaxed again in LDA, in our DFT code, with steps from PET-MAD (95 atoms): 1,042 s on 8 vCPUs (AMD EPYC 9755).", "tighter LDA relaxations of the phases in our DFT code (95 atoms): 215 s on 8 vCPUs (AMD EPYC 9755).", "LDA single points in our DFT code, with a search for lower electronic states (95 atoms): 140 s on 8 vCPUs (AMD EPYC 9755).", "HSE06 single points in our DFT code, with a search for lower electronic states, 2 runs (95 atoms): 13 to 57 s each on one H100.", "r²SCAN+rVV10 single points in our DFT code, with a search for lower electronic states and Berry phases (95 atoms): 1,369 s on 8 vCPUs (Intel Xeon 6975P-C).", "r²SCAN single points in our DFT code, with a search for lower electronic states and Berry phases (95 atoms): 1,453 s on 8 vCPUs (AMD EPYC 9755).", "PBEsol single points in our DFT code, with a search for lower electronic states and Berry phases (95 atoms): 402 s on 8 vCPUs (AMD EPYC 9755).", "LDA single points in our DFT code, with a search for lower electronic states and Berry phases (95 atoms): 306 s on 8 vCPUs (AMD EPYC 9755)."]}